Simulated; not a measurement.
{"formula": "PbSe", "space_group": "Fm-3m", "property": "the electronic permittivity and Born charges in a chosen functional, on the same structure", "method": {"name": "the electrons' response, starting from the crystal as relaxed in r²SCAN+rVV10", "program": "our DFT code", "settings": {"functional": "pbesol"}, "run_in": "PBEsol", "as_run": ["Our DFT code calculated the response to a field by perturbation theory in PBEsol, on the structure from r²SCAN+rVV10."], "by_quantity": ["birefringence: PBEsol, on the structure from r²SCAN+rVV10, of the electrons alone, at long wavelengths; in size", "electronic permittivity: PBEsol, on the structure from r²SCAN+rVV10", "refractive index: PBEsol, on the structure from r²SCAN+rVV10, of the electrons alone, at long wavelengths"], "in_general": "Perturbation theory in the chosen functional, with no U, gives the electrons' response to a uniform field, with local fields and exchange and correlation. The structure and magnetic order stay the ground state's, so a difference between functionals is the electrons' alone. Against about 20 crystals' measurements, the mean permittivity in PBEsol was typically 10% high, in r²SCAN 4% high and in HSE06 2% off, more at narrow gaps. Our DFT code, or in a repeat VASP, gives the permittivity and the Born charges, and our own scripts impose the crystal's symmetry and the charges' sum rule, and take square roots for the indices."}, "notes": ["Our DFT code calculated the response to a field by perturbation theory in PBEsol, on the structure from r²SCAN+rVV10."], "values": {"electronic_permittivity_in_PBEsol": 23.57, "refractive_index_in_PBEsol": 4.855, "birefringence_in_PBEsol": 0}, "structure": {"cell": {"a": 6.14}, "sites": [["Pb", "4a", 0, 0, 0], ["Se", "4b", 0.5, 0.5, 0.5]], "relaxed_in": "r²SCAN+rVV10", "starting_structure": "a measured one from the Crystallography Open Database"}, "notes_on_the_results": {"notes": ["Electronic permittivity ε∞, with the ions held: 23.57. Well below the gap and above the vibrations, the mean gives a refractive index of 4.855.", "Born charges in e, as means over directions: Pb +4.84, Se −4.84."]}, "run_times": {"this_calculation": ["Our DFT code, PBEsol single point (2 atoms, 9×9×9 k-mesh): 1 s on 4 vCPUs (Intel Xeon).", "Our DFT code, PBEsol DFPT permittivity and Born charges with their ground state (2 atoms, 9×9×9 k-mesh, 12×12×12 non-uniform k-mesh for the field's response in a reduced basis): 18 s on 4 vCPUs (Intel Xeon).", "Together these used 76 vCPU-seconds."]}}